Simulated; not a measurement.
{"formula": "YSc4S6", "space_group": "Cmcm", "property": "orbital make-up of the electronic states", "method": {"name": "r²SCAN, with Löwdin's projections of the states", "program": "our DFT code", "known_error": "In our tests on 61 crystals, our DFT code and VASP agreed within 0.05 eV on a centre and 1 point on a share nine times in ten, but another choice of orbitals often changes a share by 10 to 60% of itself, and typically moves a centre by 0.1 eV, or by 0.3 for an early metal's d and 0.7 for a metal's p."}, "notes": ["Our DFT code projects the states on free atoms' orbitals, made orthogonal by Löwdin's method, and our own script averages over energy, so counts and shares are approximate.", "A shell's centre is the mean energy of the middle 80% of its filled states, over all its element's atoms, and its marks are the means around their 10% and 90% points. Its count includes its share of the bonds, so a formally empty shell has one too.", "Energies are from the Fermi level, and states are counted down to −17 eV. A shell may have gaps between its marks, so its centre is a mean and needn't be a level. Weight in a distant band can pull a mark far out, and the centre too.", "Densities of states are of both spins, and are converged to about 5%, except beside narrow peaks and in dips. Those at the Fermi level are averaged over about 0.1 eV, so beside a steep edge they take in its tail.", "The rest of the states lies in shells that aren't named, such as most elements' outer s, or in no orbital, as between the atoms. Most metals' empty p shells aren't projected on, so their neighbours' counts and shares take in part of that weight.", "The d shells of Y and Sc are wide enough to take in part of the neighbours' states, so their weight in the filled states and at the Fermi level can be too high."], "values": {"filled_shells": {"Y 4d": {"electrons_per_atom": 1.8, "centre_eV": null, "lower_mark_eV": null, "upper_mark_eV": -2.4}, "Sc 3d": {"electrons_per_atom": 1.9, "centre_eV": null, "lower_mark_eV": null, "upper_mark_eV": -0.3}, "S 3p": {"electrons_per_atom": 4.8, "centre_eV": -4.92, "lower_mark_eV": -6.5, "upper_mark_eV": -3.4}}, "states_at_the_fermi_level_per_eV_per_atom": 0.34, "mean_states_per_eV_per_atom_in_ranges_from_the_fermi_level": {"−1.5 to 0 eV": 0.18, "−0.3 to 0 eV": 0.34, "0 to 0.3 eV": 0.36, "0 to 1.5 eV": 0.76}, "shares_at_the_fermi_level_percent": {"Sc 3d": 81, "S 3p": 8, "Y 4d": 4, "the rest": 7}, "states_at_the_fermi_level_per_eV_per_atom_of_its_element": {"Y 4d": 0.17, "Sc 3d": 0.75, "S 3p": 0.047}}, "structure": {"cell": {"a": 3.677, "b": 12.129, "c": 18.975}, "sites": [["Y", "4c", 0, 0.1524, 0.25], ["Sc", "8f", 0, 0.0937, 0.6248], ["Sc", "8f", 0, 0.3601, 0.5393], ["S", "4a", 0, 0, 0], ["S", "4c", 0, 0.8169, 0.25], ["S", "8f", 0, 0.2694, 0.0864], ["S", "8f", 0, 0.4537, 0.6624]], "relaxed_in": "r²SCAN", "starting_structure": "a calculated one from the Alexandria database"}, "ground_state": {"method": "r²SCAN", "program": "our DFT code", "energy_above_hull_meV_per_atom": 23, "magnetic_order": "none"}, "notes_on_the_results": {"notes": ["Part of Y 4d lies far down, among the s bands, which pull its lower mark down to −13.9 eV, and can pull its centre too, which comes out at −5.65 eV, so neither is given as a value.", "Part of Sc 3d lies far down, among the s bands, which pull its lower mark down to −10.1 eV, and can pull its centre too, which comes out at −3.79 eV, so neither is given as a value.", "Within 1.5 eV of the Fermi level the density of states, per eV and atom and averaged over about 0.1 eV, is highest (1.45) at the upper end of that range. Within 1.5 eV of the Fermi level it is lowest (0.023) at the lower end of that range."]}, "run_times": {"this_property": ["Our DFT code, r²SCAN single point with density of states (22 atoms, 300 k-points, 1,444-point k-mesh for the density of states): 91 s on 16 vCPUs (AMD EPYC)."]}}